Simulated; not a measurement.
{"formula": "NiIr2Pt", "space_group": "P4mm", "property": "plasma frequency and Fermi velocity", "method": {"name": "r²SCAN", "program": "The DFT code and BoltzTraP2 26.3.1", "known_error": "In our tests on 28 metals, its plasma frequencies missed the measured ones by 13% in the median and were mostly too high, most of all in the magnets Fe and FeSn, at 1.7 and 2.6 times the measured."}, "notes": ["BoltzTraP2 interpolated the bands from 2916 irreducible k-points. The sums over the Fermi surface are at 300 K, without spin–orbit coupling. The plasma frequency is Drude's, unscreened. All electrons are taken to have one mean free path λ, which isn't calculated. Correlations that make electrons heavier are left out.", "These are the figures of the magnetic order that is given, and can change much with that order."], "caution": "The crystal's structure or ground state is in some doubt; see the notes after the results.", "structure": {"cell": {"a": 2.714, "c": 7.393}, "sites": [["Ni", "1a", 0, 0, 0], ["Ir", "1a", 0, 0, 0.4843], ["Ir", "1b", 0.5, 0.5, 0.2335], ["Pt", "1b", 0.5, 0.5, 0.7568]], "relaxed_in": "r²SCAN", "starting_structure": "a calculated one from the Alexandria database"}, "values": {"plasma_frequency_eV": 5.14, "rms_fermi_velocity_1e5_m_per_s": 3.79, "resistivity_times_mean_free_path_1e-16_ohm_m2": 7.61, "lowest_plasma_frequency_eV": 4.14, "highest_plasma_frequency_eV": 5.58, "resistivity_times_mean_free_path_along_best_axis_1e-16_ohm_m2": 6.52, "resistivity_times_mean_free_path_along_worst_axis_1e-16_ohm_m2": 11.5}, "ground_state": {"method": "r²SCAN", "program": "dft", "energy_above_hull_meV_per_atom": 64, "magnetic_order": "antiferromagnetic", "kind_of_order_is_decided_in_this_method": false}, "notes_on_the_results": {"notes": ["The plasma frequency is 5.58 eV in the ab plane and 4.14 along c, with a root mean square of 5.14. On their own k-mesh, these sums have 0.96 states per eV and atom at the Fermi level.", "The resistivity times λ is 6.52 × 10⁻¹⁶ Ω m² in the ab plane and 11.5 along c, with a harmonic mean of 7.61.", "The remaining notes are on the crystal's structure and ground state.", "The magnetic order is undecided, since the lowest states are too close to rank with confidence. DFT often gives a metal weak moments that the real one lacks, so this one's may not be real."]}, "run_times": {"this_property": ["r²SCAN single point with band energies, 14 runs (8 atoms, 1,944 k-points, spin-polarised): from 32 s (bands at 75 k-points) to 82 s (bands at 584 k-points) on 16 vCPUs (AMD EPYC), summing to 13 min.", "BoltzTraP2, band interpolation and Boltzmann transport, 5 runs (8 atoms): from 6 s (20 bands, 75 irreducible k-points) to 98 s (22 bands, 2,916 irreducible k-points) on 4 vCPUs (AMD EPYC), summing to 2.3 min.", "Together these used 3.6 vCPU-hours."]}}